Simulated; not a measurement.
{"formula": "BaCaMnS3", "space_group": "Pnma", "property": "altermagnetism and spin splitting", "method": {"name": "r²SCAN", "program": "dft", "known_error": "Its classing of a given order agreed with a second analysis for all 137 antiferromagnets in our tests, so it is as sure as the calculated order and structure."}, "notes": ["The remaining notes are on the crystal's structure and ground state.", "r²SCAN can choose the wrong magnetic order, or give one to a crystal that really has none."], "caution": "The crystal's structure or ground state is in some doubt; see the notes after the results.", "values": {"is_altermagnet": false, "largest_spin_moment_within_a_sphere_μB": 3.99, "best_other_order_less_best_altermagnet_meV_per_magnetic_atom": -65}, "structure": {"cell": {"a": 8.547, "b": 4.029, "c": 17.048}, "sites": [["Ba", "4c", 0.2361, 0.25, 0.0406], ["Ca", "4c", 0.0755, 0.25, 0.7782], ["Mn", "4c", 0.1291, 0.25, 0.3619], ["S", "4c", 0.0061, 0.25, 0.6052], ["S", "4c", 0.1852, 0.25, 0.227], ["S", "4c", 0.3835, 0.25, 0.4141]], "relaxed_in": "r²SCAN", "starting_structure": "a calculated one from the Open Quantum Materials Database"}, "ground_state": {"method": "r²SCAN", "program": "dft", "energy_above_hull_meV_per_atom": 69, "magnetic_order": "antiferromagnetic"}, "notes_on_the_results": {"notes": ["In the calculated order, spins are opposed in all of the Mn–Mn pairs at 4.03 Å and in half at 5.58 Å. The real crystal's pattern can be another.", "It isn't an altermagnet, since a translation takes one spin's atoms to the other's, which makes the two spins' bands the same at every k-point. Of the orders that were searched, the best altermagnet lies 65 meV per Mn higher. That compares the best order of each sort on the structure and k-points of the search's rougher runs, and so leaves out what each gains by relaxing.", "The remaining notes are on the crystal's structure and ground state.", "Without a U, the gap in r²SCAN of a compound with moments on an open d shell can be several times too narrow."]}}